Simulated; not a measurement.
{"formula": "Zr6VRu5", "space_group": "Immm", "property": "altermagnetism and spin splitting", "method": {"name": "r²SCAN", "program": "dft", "known_error": "Its classing of a given order agreed with a second analysis for all 137 antiferromagnets in our tests, so it is as sure as the calculated order and structure."}, "notes": ["In the calculated order, spins are parallel out to 4.63 Å, and opposed in all of the V–V pairs at 6.56 Å and in 2/3 at 8.03 Å. The real crystal's pattern can be another.", "The remaining notes are on the crystal's structure and ground state.", "r²SCAN can give a metal moments that are too large, or that the real one lacks, and can choose the wrong order."], "values": {"is_altermagnet": false, "largest_spin_moment_within_a_sphere_μB": 2.29}, "structure": {"cell": {"a": 4.631, "b": 6.556, "c": 13.898}, "sites": [["Zr", "4g", 0, 0.2551, 0], ["Zr", "8l", 0, 0.2475, 0.3313], ["V", "2b", 0, 0.5, 0.5], ["Ru", "2c", 0.5, 0.5, 0], ["Ru", "4i", 0, 0, 0.1648], ["Ru", "4j", 0.5, 0, 0.3326]], "relaxed_in": "r²SCAN", "starting_structure": "a calculated one from the Alexandria database"}, "ground_state": {"method": "r²SCAN", "program": "dft", "energy_above_hull_meV_per_atom": 4, "magnetic_order": "antiferromagnetic"}, "notes_on_the_results": {"notes": ["It isn't an altermagnet, since a translation takes one spin's atoms to the other's, which makes the two spins' bands the same at every k-point. None of the orders that were searched is one."]}}